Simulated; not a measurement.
{"formula": "Sr3GdRhO6", "space_group": "R-3c", "property": "orbital make-up of the electronic states", "method": {"name": "r²SCAN, with Löwdin's projections of the states", "program": "our DFT code", "known_error": "In our tests on 61 crystals, our DFT code and VASP agreed within 0.05 eV on a centre and 1 point on a share nine times in ten, but another choice of orbitals often changes a share by 10 to 60% of itself, and typically moves a centre by 0.1 eV, or by 0.3 for an early metal's d and 0.7 for a metal's p."}, "notes": ["Our DFT code projects the states on free atoms' orbitals, made orthogonal by Löwdin's method, and our own script averages over energy, so counts and shares are approximate.", "A shell's centre is the mean energy of the middle 80% of its filled states, over all its element's atoms, and its marks are the means around their 10% and 90% points. Its count includes its share of the bonds, so a formally empty shell has one too.", "What a shell has below the lowest energy that is counted, as in the 2s bands of N, O and F, is left out, so its count can be short.", "r²SCAN puts Gd's filled 4f states about 3 eV too high, and its empty ones too low.", "Energies are from the valence-band top, and states are counted down to −12 eV. A shell may have gaps between its marks, so its centre is a mean and needn't be a level. Weight in a distant band can pull a mark far out, and the centre too.", "The shares of the highest filled and the lowest empty state are means over any states that are degenerate with them. Those within 0.3 eV can differ, since a flatter band nearby can outweigh that state.", "The rest of the states lies in shells that aren't named, such as most elements' outer s, or in no orbital, as between the atoms. Most metals' empty p shells aren't projected on, so their neighbours' counts and shares take in part of that weight.", "The empty d shell of Sr is projected on for the shares, and not for the counts.", "The d shells of Sr and Gd are wide enough to take in part of the neighbours' states, so their weight in the filled states can be too high.", "These states are calculated without spin–orbit coupling, which would split Gd 4f.", "The remaining notes are on the crystal's structure and ground state.", "The gap in r²SCAN is typically 20 to 30% too narrow, by our tests.", "r²SCAN can choose the wrong magnetic order, or give one to a crystal that really has none."], "caution": "The crystal's structure or ground state is in some doubt; see the notes after the results.", "values": {"filled_shells": {"Gd 5d": {"electrons_per_atom": 1.3, "centre_eV": -3.44, "lower_mark_eV": -4.9, "upper_mark_eV": -1.6}, "Gd 4f": {"electrons_per_atom": 7.1, "centre_eV": -3.16, "lower_mark_eV": -3.6, "upper_mark_eV": -2.3}, "Rh 4d": {"electrons_per_atom": 7.3, "centre_eV": -2.46, "lower_mark_eV": -4.9, "upper_mark_eV": -0.2}, "O 2p": {"electrons_per_atom": 5.1, "centre_eV": -2.98, "lower_mark_eV": -4.7, "upper_mark_eV": -1.3}}, "shares_within_0.3_eV_of_the_valence_band_top_percent": {"Rh 4d": 57, "O 2p": 37, "Sr 4d": 2, "Gd 5d": 1, "Gd 4f": 1, "the rest": 2}, "shares_within_0.3_eV_of_the_conduction_band_bottom_percent": {"Rh 4d": 52, "O 2p": 31, "Sr 4d": 6, "Gd 5d": 1, "Gd 4f": 1, "the rest": 8}, "shares_of_the_highest_filled_state_percent": {"O 2p": 48, "Rh 4d": 47, "Gd 4f": 3, "Sr 4d": 1, "the rest": 1}, "shares_of_the_lowest_empty_state_percent": {"Rh 4d": 49, "O 2p": 26, "Sr 4d": 11, "Gd 5d": 5, "the rest": 8}, "other_spins_edge_below_the_valence_band_top_eV": 0.04, "other_spins_edge_above_the_conduction_band_bottom_eV": 0.01, "top_and_bottom_have_opposite_spins": false}, "structure": {"cell": {"a": 9.793, "c": 11.413}, "sites": [["Sr", "18e", 0.3697, 0, 0.25], ["Gd", "6a", 0, 0, 0.25], ["Rh", "6b", 0, 0, 0], ["O", "36f", 0.0231, 0.1805, 0.3896]], "relaxed_in": "r²SCAN", "starting_structure": "a calculated one from the Materials Project"}, "ground_state": {"method": "r²SCAN", "program": "our DFT code", "energy_above_hull_meV_per_atom": 0, "magnetic_order": "ferromagnetic", "kind_of_order_is_decided_in_this_method": false}, "notes_on_the_results": {"notes": ["The remaining notes are on the crystal's structure and ground state.", "The magnetic order is undecided, since the lowest states are too close to rank with confidence.", "The gap depends on the order: in r²SCAN and on the same k-points, another state, with opposed spins and no net moment, has a gap that is 0.05 eV wider."]}, "run_times": {"this_property": ["Our DFT code, r²SCAN single point with density of states, 2 runs (22 atoms, 4×4×4 k-mesh, 8×8×8 k-mesh for the density of states, spin-polarised): 58 to 59 s each on 16 vCPUs (AMD EPYC).", "Of these, the runs added for the analysis of the shells (methods run: r²SCAN) used 15 vCPU-minutes.", "Of these, the runs added for the analysis of the band edges (methods run: r²SCAN) used 16 vCPU-minutes.", "A calculation may also rest on runs that weren't added for it."]}}